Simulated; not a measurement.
{"series": "The residual resistivity of carbides with vacancies on sites of C, about 12 for each 100 of all the crystal's sites", "what_changes": "the host", "about": "These values are gathered from the members' own records, and the series may have further members that aren't given here. A pair of members is compared in the methods that have both. The methods disagree on it if two put it in opposite orders, each by more than any stated margin, and it's otherwise too close to tell if one is within that margin. Signs are counted likewise. A percentage is null where the mean size is within the margin. Agreement between methods doesn't show that they're right.", "quantities": [{"quantity": "the residual resistivity, in µΩ·cm", "methods_and_checks": ["The Kubo–Greenwood formula on plane-wave DFT in VASP, with our own extrapolation from an added scattering rate η to none, in three random supercells of about 200 sites, with their atoms at rest after relaxations by a learned potential and then PBEsol. The cells' scatter leaves a value unsure by several per cent or more, in all the methods alike, so close members' order is unsure. We didn't calculate whether a crystal would hold so much disorder. We compared about 680 of our results with about 3 defects for each 100 sites, in PBEsol, with the dilute limit by another method and program, which they needn't match exactly. In hosts with ample carriers, about 530 defects with no spin gave a median of 0.99 times that limit, with four fifths between 0.78 and 1.22 times, and all between 0.3 and 2.5. Another 70 weak scatterers, whose limit is under 5 µΩ·cm, gave 0.8 to 2.3 times, and 34 that were run with spin 0.2 to 1.9. In semimetals and other hosts with few carriers, 46 gave 0.1 to 3.3 times. That leaves out the cases that we call unresolved and ten whose guests lay in another place, and no larger amount was compared. The functionals share these errors, so their spread is no bound on them. This method narrowly passed its lab check on crystals. r²SCAN (or PBEsol, for three with moments) was off by a factor of 1.32 on average, where our limit for passing is 1.35, against the measured residual resistivities of 21 crystals with 2 to 26% of vacancies or solutes. It gave 0.6 to 1.3 times the measured value, but 3.5 times for one nitride whose perfect crystal is unstable. It put in the right order all ten pairs that differ only in amount, and whose measured values differ by over 20%. None had interstitials or exchanged atoms, and none was of NiAl, TiN, Ru, Mo, Rh or Ir."], "members": [{"member": "TaC (rock salt), with 12.0 for each 100 of all its sites, which is 24% of its C sites", "r²SCAN": 148.0, "PBEsol": 147.0, "LDA": 147.0}, {"member": "TiC (rock salt), with 12.0 for each 100 of all its sites, which is 24% of its C sites", "r²SCAN": 210.0, "PBEsol": 209.0, "LDA": 209.0}, {"member": "WC (WC type), with 11.8 for each 100 of all its sites, which is 24% of its C sites", "r²SCAN": 171.0, "PBEsol": 164.0, "LDA": 161.0}], "agreement": {"margin": 2.0, "all methods": {"on_each_member's_sign": {"agree": 3, "disagree": 0}, "on_each_pair's_order": {"agree": 3, "disagree": 0}}, "PBEsol against r²SCAN": {"on_each_member's_sign": {"agree": 3, "disagree": 0}, "on_each_pair's_order": {"agree": 3, "disagree": 0}, "mean_difference": -3.0, "mean_absolute_difference_as_percent_of_the_mean_size": 1.7, "mean_absolute_difference_in_changes_between_members_as_percent_of_their_mean_size": 9.7}, "LDA against r²SCAN": {"on_each_member's_sign": {"agree": 3, "disagree": 0}, "on_each_pair's_order": {"agree": 3, "disagree": 0}, "mean_difference": -4.0, "mean_absolute_difference_as_percent_of_the_mean_size": 2.3, "mean_absolute_difference_in_changes_between_members_as_percent_of_their_mean_size": 14.5}}}]}